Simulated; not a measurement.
{"material": "Zr₂Co on 3C-SiC(110)", "family": "contacts to silicon carbide", "design": {"semiconductor": "3C-SiC", "face": "(110)", "contact": "Zr2Co"}, "name": "Zr₂Co on 3C-SiC(110)", "semiconductor": "3C-SiC", "semiconductor_face": "(110)", "contact": "Zr2Co", "contact_structure": "relaxed from COD 1524514", "contact_space_group": "I4/mcm", "spin": "parallel moments", "terminating_element": null, "segregated_element": null, "method": "Periodic cells of alternating semiconductor and contact, each with two interfaces and its own orientation of the contact, which takes the strain. The learned potential PET-MAD chose each cell's endings and arrangement. Our DFT code then relaxed all but the semiconductor's middle in r²SCAN (PAW, 480 eV). A barrier joins r²SCAN's Fermi level to the bulk's HSE06 band edges through the electrostatic potential in that middle, with spin–orbit coupling in the valence edge. It and the interface energy are means of the cell's two interfaces. The interface energy is against the bulk semiconductor and the strained contact, whose strain energy is the learned potential's, at the chemical potentials given, which are in the middle of any range that is left free, and against the pure element for any added atoms. That with no reservoir has each cell at the potentials that favour it least, of those that the two crystals allow. A relaxation has settled once its forces are under 0.12 eV/Å and the next step promises under 0.03 eV, or once they are under 0.35 eV/Å and two steps have gained under 0.03 eV.", "check_against_measurements": {"summary": "This method failed its comparison with measurements on such contacts. Against 8 published barriers of cleanly laid or reacted contacts on bare 6H-SiC, it was 0.39 eV off (root mean square), and 0.18 eV too high on average. Seven more, on oxygen-covered 3C-SiC, were 0.71 eV too low. Over all 15, the difference between two contacts was 0.51 eV off, which is worse than the 0.41 eV of predicting none, and had the right sign in only 12 of 23 pairs that differ by 0.2 eV or more. Most compounds, and interface energies, are unchecked. The calculated gaps are 0.11 to 0.14 eV under the measured ones in Hara's thesis (Kyoto University). So these values are this method's, and aren't known to be a real contact's.", "properties": {}}, "notes": ["with one cell, the barrier is that of the arrangement found, and another search could give a different one", "every interface is clean and at 0 K; the search lets the outer 3 to 4 Å of each crystal mix, which for a reactive metal can take up most or all of the contact, as that may be only 11 Å thick", "the search is short and can miss the lowest arrangement, and the barriers have no image lowering or band bending", "the k-mesh is shifted to leave out the zone's centre, so states at a band's very edge aren't sampled; a negative barrier means that the Fermi level lies in the band, and its size is rough", "VASP supplied the band edges' small steps from the k-mesh to the true extrema, and the spin–orbit shift", "the learned potential has no spin; in r²SCAN the moments were set parallel and no other order was tried, though the real crystal may be antiferromagnetic or nonmagnetic"], "electron_barrier_eV": 0.48, "hole_barrier_eV": 1.74, "hse06_band_gap_eV": 2.22, "interface_energy_J_per_m2": 0.98, "interface_energy_with_no_reservoir_J_per_m2": 1.17, "values_are": "means over the cells", "cells_without_a_result": 0, "barrier_standard_error_eV": 0.27, "barrier_standard_error_is": "from the 0.27 eV by which such a contact's cells usually scatter", "chemical_potentials_against_the_elements_eV": {"Si": -0.36, "C": -0.36, "Zr": -0.13, "Co": -0.27}, "cells": [{"contact_face": "(101)", "contact_strains_percent": [3.5, -2.4], "area_angstrom2": 26.8, "formula": "C27Co9Si26Zr16", "electron_barrier_eV": 0.48, "hole_barrier_eV": 1.74, "interface_energy_J_per_m2": 0.98, "rough_electron_barriers_at_the_semiconductors_upper_and_lower_faces_from_the_field_in_its_middle_eV": [0.7, 0.25], "k_mesh": [6, 6, 1], "largest_force_eV_per_angstrom": 0.205, "relaxation_settled": true, "thickest_mixed_layer_angstrom": 0.0, "contact_atoms": 25, "contact_atoms_over_3.6_angstrom_from_the_semiconductors": 16, "structure_from_the_learned_potential": {"lattice_angstrom": [[3.079, 4.354, 0.0], [-3.079, 4.354, 0.0], [2.734, -0.19, 36.903]], "species": ["Zr", "Zr", "Co", "Zr", "Co", "Co", "Zr", "C", "C", "Si", "Si", "Si", "C", "Si", "C", "C", "C", "Si", "Si", "Si", "C", "Si", "C", "Si", "C", "Si", "C", "Si", "C", "Si", "C", "Si", "C", "Si", "C", "Si", "C", "Si", "C", "Si", "C", "Si", "C", "Si", "C", "Si", "C", "Si", "C", "Si", "C", "C", "Si", "Si", "C", "Si", "C", "C", "Si", "C", "Zr", "Co", "Zr", "Zr", "Co", "Zr", "Zr", "Co", "Zr", "Zr", "Co", "Zr", "Zr", "Co", "Zr", "Zr", "Co", "Zr"], "cartesian_positions_angstrom": [[-0.437, 4.791, -14.198], [2.61, 3.994, -13.948], [-1.605, 2.165, -13.802], [0.159, 2.213, -11.996], [-1.492, 4.247, -11.749], [1.553, 4.385, -11.736], [0.086, 6.544, -11.491], [-1.529, 5.467, -10.053], [1.513, 5.486, -9.985], [0.005, 4.269, -9.968], [-0.019, 0.091, -9.946], [-1.534, 6.517, -8.488], [-0.005, 7.61, -8.489], [-1.544, 2.179, -8.466], [0.004, 3.229, -8.44], [-1.535, 5.435, -6.949], [1.536, 5.443, -6.932], [-0.004, 0.002, -6.924], [0.005, 4.352, -6.911], [-1.54, 6.527, -5.389], [-0.001, 7.618, -5.397], [-1.54, 2.177, -5.382], [0.001, 3.262, -5.389], [-3.079, 4.354, -3.848], [-1.539, 5.442, -3.848], [0.0, 4.354, -3.848], [1.539, 5.442, -3.848], [-1.539, 6.531, -2.309], [0.0, 7.619, -2.309], [-1.539, 2.177, -2.309], [0.0, 3.265, -2.309], [-3.079, 4.354, -0.77], [-1.539, 5.442, -0.77], [0.0, 4.354, -0.77], [1.539, 5.442, -0.77], [-1.539, 6.531, 0.77], [0.0, 7.619, 0.77], [-1.539, 2.177, 0.77], [0.0, 3.265, 0.77], [-3.079, 4.354, 2.309], [-1.539, 5.442, 2.309], [0.0, 4.354, 2.309], [1.539, 5.442, 2.309], [-1.539, 6.531, 3.848], [0.0, 7.619, 3.848], [-1.539, 2.177, 3.848], [0.0, 3.265, 3.848], [-3.083, 4.357, 5.378], [-1.54, 5.44, 5.4], [0.004, 4.352, 5.396], [1.539, 5.446, 5.384], [-0.005, 7.599, 6.911], [-1.533, 2.18, 6.939], [1.531, 2.169, 6.952], [0.004, 3.258, 6.943], [0.019, 0.067, 8.364], [1.54, 5.454, 8.423], [-1.505, 5.431, 8.487], [0.037, 4.368, 8.475], [0.044, 3.576, 10.168], [-1.092, 6.858, 10.231], [-1.94, 4.263, 10.338], [-0.985, 1.582, 10.572], [0.065, 4.165, 12.314], [-1.848, 5.967, 12.588], [0.086, 7.783, 12.87], [-0.842, 1.659, 14.279], [1.168, 3.441, 14.656], [-0.839, 5.223, 15.016], [0.066, 7.838, 16.349], [1.171, 5.268, 16.698], [0.067, 2.683, 17.056], [-0.842, 5.295, 18.408], [-1.948, 2.72, 18.778], [2.233, 4.517, 19.108], [0.124, 2.741, 20.414], [-1.975, 4.534, 20.83], [0.09, 6.351, 21.143]]}, "structure_relaxed_in_r2scan": {"lattice_angstrom": [[3.079, 4.354, 0.0], [-3.079, 4.354, 0.0], [2.814, 0.036, 37.068]], "species": ["Zr", "Zr", "Co", "Zr", "Co", "Co", "Zr", "C", "C", "Si", "Si", "Si", "C", "Si", "C", "C", "C", "Si", "Si", "Si", "C", "Si", "C", "Si", "C", "Si", "C", "Si", "C", "Si", "C", "Si", "C", "Si", "C", "Si", "C", "Si", "C", "Si", "C", "Si", "C", "Si", "C", "Si", "C", "Si", "C", "Si", "C", "C", "Si", "Si", "C", "Si", "C", "C", "Si", "C", "Zr", "Co", "Zr", "Zr", "Co", "Zr", "Zr", "Co", "Zr", "Zr", "Co", "Zr", "Zr", "Co", "Zr", "Zr", "Co", "Zr"], "cartesian_positions_angstrom": [[-0.476, 4.729, -14.252], [2.595, 3.988, -13.963], [-1.614, 2.129, -13.913], [0.136, 2.179, -12.01], [-1.484, 4.256, -11.8], [1.529, 4.342, -11.768], [0.072, 6.514, -11.542], [-1.527, 5.492, -10.045], [1.529, 5.492, -10.011], [-0.002, 4.271, -9.973], [-0.004, 0.072, -9.96], [-1.529, 6.527, -8.49], [0.002, 7.62, -8.467], [-1.542, 2.182, -8.48], [0.005, 3.24, -8.434], [-1.534, 5.444, -6.939], [1.537, 5.447, -6.934], [0.0, 0.011, -6.923], [0.003, 4.357, -6.915], [-1.538, 6.53, -5.39], [0.0, 7.62, -5.392], [-1.539, 2.178, -5.387], [0.001, 3.264, -5.386], [-3.079, 4.354, -3.848], [-1.539, 5.442, -3.848], [0.0, 4.354, -3.848], [1.539, 5.442, -3.848], [-1.539, 6.531, -2.309], [0.0, 7.619, -2.309], [-1.539, 2.177, -2.309], [0.0, 3.265, -2.309], [-3.079, 4.354, -0.77], [-1.539, 5.442, -0.77], [0.0, 4.354, -0.77], [1.539, 5.442, -0.77], [-1.539, 6.531, 0.77], [0.0, 7.619, 0.77], [-1.539, 2.177, 0.77], [0.0, 3.265, 0.77], [-3.079, 4.354, 2.309], [-1.539, 5.442, 2.309], [0.0, 4.354, 2.309], [1.539, 5.442, 2.309], [-1.539, 6.531, 3.848], [0.0, 7.619, 3.848], [-1.539, 2.177, 3.848], [0.0, 3.265, 3.848], [-3.081, 4.355, 5.379], [-1.538, 5.436, 5.391], [0.004, 4.349, 5.394], [1.541, 5.441, 5.382], [0.002, 7.594, 6.912], [-1.531, 2.168, 6.937], [1.534, 2.17, 6.936], [0.0, 3.248, 6.935], [0.037, 0.054, 8.379], [1.548, 5.422, 8.424], [-1.5, 5.429, 8.462], [0.03, 4.36, 8.461], [0.003, 3.551, 10.16], [-1.152, 6.855, 10.209], [-1.936, 4.238, 10.386], [-1.068, 1.577, 10.574], [0.066, 4.183, 12.293], [-1.853, 5.959, 12.64], [0.071, 7.832, 12.811], [-0.839, 1.686, 14.272], [1.182, 3.454, 14.678], [-0.826, 5.256, 14.998], [0.053, 7.88, 16.396], [1.162, 5.305, 16.734], [0.046, 2.735, 17.055], [-0.848, 5.348, 18.483], [-1.947, 2.78, 18.82], [2.22, 4.601, 19.146], [0.126, 2.823, 20.542], [-1.941, 4.629, 20.886], [0.123, 6.502, 21.206]]}}], "notes_on_the_results": {"notes": ["the search could add or remove atoms at the chemical potentials given, as if from a reservoir, and the interface energy includes what that gained; had the two crystals been their only source, with pure elements left over, the same cells would give 1.17 J/m², or less if those elements reacted in turn"]}, "run_times": ["structure search with the learned potential PET-MAD, 2 runs (78 to 149 atoms): 477 to 849 s each on 16 vCPUs (AMD EPYC).", "r²SCAN relaxation in our DFT code (78 atoms): 720 s on 16 vCPUs (Intel Xeon).", "r²SCAN single point in our DFT code (78 atoms): 976 s on 16 vCPUs (Intel Xeon)."]}